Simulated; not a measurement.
{"formula": "Mn2ZnN", "space_group": "C2/m", "property": "magnetic ground state among collinear orders", "method": {"name": "r²SCAN", "program": "dft", "known_error": "On metals of V to Ni other than oxides and halides in our tests, it told rightly whether a magnet has a net moment or is an antiferromagnet in 82 of 96, made strong magnets' net moments 14% too large on average, and gave moments to 13 of 22 that have no magnetic order. Its competing phases and elements may have used any of our builds. Put on one zero, their energies agreed within 0.13 meV per atom in nine of ten, but about one magnetic run in fifty ended in another state."}, "notes": ["The moments are spins alone, and a site's is that within a sphere whose radius is about 0.4 of its atom's shortest bond.", "Plain r²SCAN's moments in the antiferromagnetic metals that we tested were about right where the measured ones are large, but 1 to 2 μB too high where those are about 2 μB or less. Plain r²SCAN also gives moments, small or large, to many metals that have no magnetic order.", "r²SCAN's large moments on Mn made several metals' volumes over 5% too large in our tests."], "caution": "Some of these results are doubtful; see the notes after them.", "structure": {"cell": {"a": 4.843, "b": 2.997, "c": 6.767, "beta": 104.31}, "sites": [["Mn", "4i", 0.2275, 0, 0.6761], ["Zn", "2a", 0, 0, 0], ["N", "2d", 0, 0.5, 0.5]], "relaxed_in": "r²SCAN", "starting_structure": "a calculated one from the Alexandria database"}, "values": {"magnetic_order": "antiferromagnetic", "kind_of_order_is_decided_in_this_method": true, "net_moment_μB_per_formula_unit": 0.0, "site_moments_μB": {"Mn": [3.13, -3.13]}, "list_of_orders": [{"order": "spins opposed in 2/3 of the Mn–Mn pairs at 2.85 Å, 2/3 at 2.90 Å, none at 4.07 Å and 1/3 at 4.57 Å", "energy_meV_per_magnetic_atom": -248}, {"order": "the ground state's order (spins opposed in 1/3 of the Mn–Mn pairs at 2.85 Å, 2/3 at 2.90 Å, all at 4.07 Å and 1/3 at 4.57 Å)", "energy_meV_per_magnetic_atom": -240}, {"order": "spins opposed in 2/3 of the Mn–Mn pairs at 2.85 Å, 2/3 at 2.90 Å, none at 4.07 Å and 2/3 at 4.57 Å", "energy_meV_per_magnetic_atom": -227}, {"order": "spins opposed in 1/3 of the Mn–Mn pairs at 2.85 Å, 2/3 at 2.90 Å, all at 4.07 Å and 2/3 at 4.57 Å", "energy_meV_per_magnetic_atom": -199}, {"order": "parallel spins", "energy_meV_per_magnetic_atom": 0}]}, "ground_state": {"method": "r²SCAN", "program": "dft", "energy_above_hull_meV_per_atom": 24}, "notes_on_the_results": {"notes": ["By their coarse meshes of k-points, the list's energies can be several meV off.", "The crystal's relaxation began in space group R-3m with 4 atoms in the primitive cell, and didn't keep that symmetry.", "Another structure of this formula, one from OQMD in space group Cmcm, lies 7 meV per atom below the crystal.", "Spins are opposed in all of the Mn–Mn pairs at 2.82 Å and in all at 2.85 Å. The spins form alternating (100) layers, 2.3 Å apart. The pairs that N bridges at over 140° are Mn–N–Mn at 3.97 Å (180°) and 4.11 Å (180°), all opposed.", "This is the lowest state found from 27 collinear starts. The list's distances and energies, per Mn, are from rougher runs with fewer k-points, on one structure from earlier in the search, far from the final one. With the two compared states relaxed and with the full k-points, this state lies 248 meV per Mn below parallel spins. The order that is lowest in the list ends 11.4 meV per Mn above this one. The list leaves out further states, from −29 up."]}}